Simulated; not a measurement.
{"formula": "C12H10Cl2N2O6", "space_group": "P-1", "property": "relaxed structure and formation energy", "method": {"name": "r²SCAN+rVV10", "program": "dft", "known_error": "On molecular and organic crystals with hydrogen in our tests, none with a Hubbard U, it put 14 formation energies 0.1 eV per atom below their measured enthalpies, and made volumes 5% too small, on average. Its competing phases and elements may have used any of our builds. Put on one zero, their energies agreed within 0.13 meV per atom in nine of ten, but about one magnetic run in fifty ended in another state."}, "notes": ["The hull is built from a list of measured and predicted phases of these elements, in the same method. Most of those were relaxed by a learned potential and then loosely by DFT, which in a few left the potential's cell as it was.", "The formation energy leaves out zero-point energy, which matters with so much hydrogen, and in our tests those of compounds rich in N–H bonds lay 0.06 to 0.19 eV per atom below their measured enthalpies.", "The cohesive energy is relative to free atoms, and not to free molecules.", "An organic compound can lie far above the hull and still keep, since its bonds change only over high barriers.", "The groups are judged by their atoms' distances, and leave out bonds to metals.", "A label such as C1 counts that element's sites, in the structure's order.", "The formation energy is relative to graphite, H₂ molecules, O₂ molecules, N₂ molecules and Cl₂ molecules.", "Our list of phases has no other structure of this formula, so none was compared.", "In a crystal of molecules, the gap in r²SCAN+rVV10 was typically 35 to 45% narrower than by G₀W₀ in our tests."], "structure": {"cell": {"a": 6.545, "b": 6.97, "c": 6.902, "alpha": 101.74, "beta": 96.18, "gamma": 92.39}, "sites": [["C", "2i", 0.054, 0.3336, 0.0654], ["C", "2i", 0.1088, 0.8314, 0.5312], ["C", "2i", 0.137, 0.6633, 0.0414], ["C", "2i", 0.1959, 0.4954, 0.1089], ["C", "2i", 0.2097, 0.0355, 0.5974], ["C", "2i", 0.4026, 0.4786, 0.2162], ["H", "2i", 0.0958, 0.2016, 0.1148], ["H", "2i", 0.1541, 0.3294, 0.592], ["H", "2i", 0.2565, 0.06, 0.758], ["H", "2i", 0.3514, 0.0398, 0.5276], ["H", "2i", 0.4372, 0.6896, 0.6523], ["O", "2i", 0.2079, 0.6886, 0.5586], ["O", "2i", 0.4155, 0.3161, 0.287], ["O", "2i", 0.4534, 0.4004, 0.7662], ["N", "2i", 0.0848, 0.1911, 0.553], ["Cl", "2i", 0.2907, 0.8801, 0.0924]], "relaxed_in": "r²SCAN+rVV10", "before_relaxation": {"source": "a measured one from the Crystallography Open Database", "space_group": "P-1", "cell": {"a": 6.639, "b": 6.991, "c": 7.063, "alpha": 100.37, "beta": 97.43, "gamma": 92.84}, "sites": [["C", "2i", 0.055, 0.3342, 0.0669], ["C", "2i", 0.1098, 0.831, 0.5267], ["C", "2i", 0.1361, 0.6628, 0.0373], ["C", "2i", 0.1963, 0.4958, 0.1064], ["C", "2i", 0.2122, 0.034, 0.5877], ["C", "2i", 0.4031, 0.4811, 0.2141], ["H", "2i", 0.09, 0.224, 0.116], ["H", "2i", 0.134, 0.312, 0.59], ["H", "2i", 0.264, 0.05, 0.731], ["H", "2i", 0.336, 0.044, 0.515], ["H", "2i", 0.46, 0.678, 0.65], ["O", "2i", 0.2094, 0.6895, 0.5508], ["O", "2i", 0.4152, 0.319, 0.2872], ["O", "2i", 0.4549, 0.399, 0.77], ["N", "2i", 0.085, 0.1902, 0.5513], ["Cl", "2i", 0.29, 0.8788, 0.0824]]}}, "values": {"formation_energy_eV_per_atom": -0.473, "energy_above_hull_meV_per_atom": 216, "cohesive_energy_eV_per_atom": 5.01, "band_gap_eV": 3.09, "gap_is_direct": true, "least_direct_gap_eV": 3.09, "density_g_per_cm3": 1.9, "volume_Å3_per_atom": 9.56, "magnetic_order": "none", "covalent_groups_of_non_metals_per_formula_unit": {"C8H4Cl2O4": 1, "C4H6N2O2": 1}, "dimensions_of_bonding": 0, "is_polar": false, "nearest_neighbours_Å": {"H–O": 1.01, "H–N": 1.02, "C–H": 1.08, "C–O": 1.22, "C–C": 1.38, "C–Cl": 1.73}, "neighbours": {"C1": "1 H at 1.08 Å and 2 C at 1.38 and 1.39 Å (C–C–C 122°)", "C2": "1 O at 1.25 Å, 1 N at 1.33 Å (O–C–N 122°) and 1 C at 1.50 Å", "C3": "2 C at 1.38 and 1.40 Å (121° apart) and 1 Cl at 1.73 Å", "C4": "3 C (1 at 1.39, 1 at 1.40 and 1 at 1.49 Å)", "C5": "2 H at 1.09 Å (106° apart), 1 N at 1.45 Å and 1 C at 1.50 Å (N–C–C 115°)", "C6": "2 O at 1.22 and 1.32 Å (123° apart) and 1 C at 1.49 Å", "H1, H3 and H4": "1 C at 1.08 to 1.09 Å", "H2": "1 N at 1.02 Å, facing 1 O at 2.17 Å (N–H···O 124°)", "H5": "1 O at 1.01 Å, facing 1 O at 1.57 Å (O–H···O 177°)", "O1 and O3": "1 C at 1.22 to 1.25 Å", "O2": "1 H at 1.01 Å and 1 C at 1.32 Å", "N": "1 H at 1.02 Å and 2 C at 1.33 and 1.45 Å (C–N–C 126°)", "Cl": "1 C at 1.73 Å"}, "lowest_mixture_of_other_formulas": [{"formula": "NH4Cl", "space_group": "P-43m", "share_of_atoms": 0.375, "formation_energy_eV_per_atom": -0.706, "structure_is_from": "the Materials Project"}, {"formula": "C", "share_of_atoms": 0.297}, {"formula": "CO2", "space_group": "Pa-3", "share_of_atoms": 0.234, "formation_energy_eV_per_atom": -1.384, "structure_is_from": "the Materials Project"}, {"formula": "H2O", "space_group": "R-3", "share_of_atoms": 0.094, "formation_energy_eV_per_atom": -1.067, "structure_is_from": "the Materials Project"}], "energy_above_that_mixture_meV_per_atom": 216}, "measured": ["Measured at 90 K: a = 6.639 Å, b = 6.991 Å, c = 7.063 Å, α = 100.37°, β = 97.43° and γ = 92.84° (Luo and Palmore, Crystal Growth & Design, 2002; COD 4505818). The relaxed volume is 4.1% smaller. In the measured cell, the relaxed fractional coordinates put every atom but H within 0.08 Å of its measured place, and every H within 0.21 Å. A measured place of H is often rough, above all where it was found with X-rays, which hardly see H and put it too near the atom that it is bonded to.", "Measured: volume 9.96 Å³/atom (90 K, diffraction)."], "notes_on_the_results": {"notes": ["DFT reaches this structure both by itself and after a learned potential has taken the relaxation's first steps. No distortion of lower symmetry was looked for, except any that an order of spins or orbitals brings, so the crystal may be unstable against one.", "The strongest bonds, judged by their lengths, form separate C₈H₄O₄Cl₂ and C₄H₆O₂N₂ groups, and the shortest contact between those is H–O at 1.57 Å. Between atoms other than H it is O–O at 2.58 Å.", "No moments survive from a start with parallel spins.", "The band gap is direct, at the zone-boundary point k = (0, 0.5, −0.5). The conduction bands are as low at the zone-boundary point k = (0, 0, 0.5), to within 0.01 eV. Here k is in the reciprocal axes of the conventional cell."]}, "run_times": {"relaxation_and_ground_state": ["The learned potential PET-MAD, first guess at the structure, which DFT may not use (32 atoms): 41 s on 4 vCPUs (AMD EPYC).", "r²SCAN+rVV10 single point, 2 runs (32 atoms, 36 k-points, spin-polarised): 10 s each on 16 vCPUs (AMD EPYC).", "r²SCAN+rVV10 relaxation, 5 runs (32 atoms): from 7 s (36 k-points, 2 steps) to 20 s (36 k-points, 17 steps) on 16 vCPUs (AMD EPYC), summing to 69 s.", "r²SCAN+rVV10 single point with band energies, 3 runs (32 atoms, 36 k-points): from 6 s (bands at 15 k-points) to 16 s (bands at 139 k-points) on 16 vCPUs (AMD EPYC), summing to 32 s.", "Together these used 35 vCPU-minutes."]}}